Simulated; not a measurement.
{"formula": "Cu2Zn0.75Mn0.25SiSe4", "space_group": "Pmn2_1", "property": "random alloy", "of": {"alloy": "Cu2Zn1-xMnxSiSe4", "x": 0.25}, "method": {"name": "r²SCAN on a special quasirandom cell of 128 atoms, at 0 K and without the entropy of mixing; the gap is HSE06's without spin–orbit coupling, from that cell's highest filled level to its lowest empty one", "program": "The DFT code, and icet 4.0 for the arrangement", "known_error": "We have no test on such alloys, and in our tests on seven alloys with a gap and no moments, whose interaction parameters were between 0 and 0.25 eV, those lay 0.03 eV from measured or fitted values on average, usually above."}, "notes": ["In our tests two codes' mixing energies differed by up to 1.3 meV per atom, which here would be 0.06 eV in the interaction parameter.", "Without a U, r²SCAN's gap in a compound with moments on an open d shell can be several times too narrow, or missing.", "r²SCAN can choose the wrong magnetic order for an end member, or give one to a crystal that really has none.", "The cell holds only 4 Mn atoms, so it is a rough stand-in for a random alloy.", "The distances are means over each shared site's 4 nearest atoms."], "structure": {"cell": {"a": 7.782, "b": 6.765, "c": 6.462}, "sites": [["Cu", "4b", 0.2478, 0.1741, 0], [{"Zn": 0.75, "Mn": 0.25}, "2a", 0, 0.3474, 0.4899], ["Si", "2a", 0, 0.6701, 0.99], ["Se", "2a", 0, 0.3496, 0.8748], ["Se", "2a", 0, 0.6837, 0.3466], ["Se", "4b", 0.2385, 0.8374, 0.8699]], "relaxed_in": "r²SCAN", "starting_structure": "one between the relaxed Cu2ZnSiSe4 and Cu2MnSiSe4, both begun in the structure of Cu2ZnSiSe4, which is a calculated one from the Materials Project"}, "values": {"band_gap_eV": null, "mixing_energy_meV_per_atom": 0.4, "interaction_parameter_eV_per_shared_site": 0.015, "formation_energy_eV_per_atom": -0.494, "net_spin_moment_μB_per_atom": 0.0, "mean_sizes_of_spin_moments_in_atomic_spheres_μB": {"Mn": 4.25}, "density_g_per_cm3": 5.21, "volume_Å3_per_atom": 21.26, "volume_above_vegards_law_percent": 0.0, "mean_nearest_neighbour_distances_Å": {"Zn–Se": 2.48, "Mn–Se": 2.54}}, "ground_state": {"method": "r²SCAN", "program": "dft", "energy_above_hull_meV_per_atom": 4}, "notes_on_the_results": {"notes": ["Its gap in HSE06 has no value. The magnetic cell is over our size limit for HSE06, of about 1370 valence electrons.", "Among measured and predicted phases the hull is of Cu2ZnSiSe4 (I-4), Cu3SiSe4 (I-42m), MnSe (F-43m), SiSe2 (P2_1/c) and Cu4Si (P2_13), and lies 4 meV per atom below the end members in this structure, from which the mixing energy is taken.", "The cell's spins were started in the antiferromagnetic order that was found for Cu2MnSiSe4. No other start was tried, so a lower state may exist, and a real alloy's spins may be disordered. The mixing energy is taken from each end member's own lowest state, which for Cu2ZnSiSe4 has no moments.", "The structure is the supercell's average, in Cu2ZnSiSe4's symmetry, and the atoms lie up to 0.08 Å from its sites. A learned potential took the relaxation's first steps, and DFT finished it.", "The formation energy is relative to fcc Cu, antiferromagnetic δ-Mn (lower in r²SCAN than its usual form), hcp Zn, diamond Si and trigonal Se.", "The MnSe on the hull lies 40 meV per atom below its usual form, which is in space group Fm-3m (COD 1541251).", "The SiSe₂ on the hull lies 9 meV per atom below a measured form, which is in space group Ibam (COD 2107125)."]}, "run_times": {"this_property": ["r²SCAN single point, 3 runs (16 atoms): from 18 s (128 k-points) to 59 s (120 k-points) on 4 vCPUs, summing to 1.7 min.", "r²SCAN relaxation (16 atoms, 54 k-points, 5 steps): 54 s on 4 vCPUs (Intel Xeon 6975P-C).", "r²SCAN single point with band energies (16 atoms, 72 k-points, bands at 92 k-points): 1.9 min on 4 vCPUs (Intel Xeon 6975P-C).", "r²SCAN single point with band energies (16 atoms, 72 k-points, bands at 4 k-points): 8 s on 16 vCPUs (AMD EPYC).", "The learned potential PET-OMat, first guess at the structure, which DFT may not use (16 atoms): 9 s on 4 vCPUs (AMD EPYC).", "r²SCAN single point, 8 runs (spin-polarised): from 39 s (16 atoms, 3×3×3 k-mesh, light settings) to 77 s (32 atoms, 12 k-points, light settings) on 4 vCPUs (Intel Xeon), summing to 7.2 min.", "r²SCAN single point, 8 runs (spin-polarised): from 11 s (32 atoms, 12 k-points, light settings) to 4.5 min (128 atoms, 18 k-points) on 16 vCPUs, summing to 7.4 min.", "r²SCAN relaxation, 2 runs (spin-polarised): 69 s (16 atoms, 54 k-points, 5 steps) and 17 min (128 atoms, 12 k-points, 4 steps) on 16 vCPUs (Intel Xeon).", "r²SCAN single point with band energies, 4 runs (spin-polarised): from 75 s (32 atoms, 54 k-points, bands at 5 k-points) to 55 min (128 atoms, 18 k-points, bands at 52 k-points) on 16 vCPUs (Intel Xeon), summing to 76 min.", "The learned potential PET-OMat, relaxations of the shaken end members, with the choice of their supercell (128 atoms): 40 s on 4 vCPUs (AMD EPYC).", "icet and the learned potential PET-OMat, search for a special quasirandom structure, and its relaxation to start DFT from (128 atoms): 29 s on 4 vCPUs (AMD EPYC).", "Together these used 28 vCPU-hours.", "Its runs, timed or not, include those on its pure end members."]}}